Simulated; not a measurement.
{"formula": "BaZn2In9", "space_group": "P6/mmm", "property": "relaxed structure and formation energy", "method": {"name": "r²SCAN", "program": "dft", "known_error": "On alloys and other crystals with few anions or none in our tests, it missed measured formation enthalpies by 0.05 eV per atom and volumes by 1.5% on average. Its competing phases and elements may have used any of our builds. Put on one zero, their energies agreed within 0.13 meV per atom in nine of ten, but about one magnetic run in fifty ended in another state."}, "notes": ["A learned potential took the relaxation's first steps, and DFT finished it. No distortion of lower symmetry was looked for, except any that an order of spins or orbitals brings, so the crystal may be unstable against one.", "The hull is built from a list of measured and predicted phases of these elements, in the same method. Most of those were relaxed by a learned potential and then loosely by DFT, which in a few left the potential's cell as it was.", "The states at the Fermi level are averaged over about 0.1 eV.", "A label such as In1 counts that element's sites, in the structure's order.", "The formation energy is relative to bcc Ba, hcp Zn and tetragonal In.", "Our list of phases has no other structure of this formula, so none was compared."], "values": {"formation_energy_eV_per_atom": -0.108, "energy_above_hull_meV_per_atom": 115, "cohesive_energy_eV_per_atom": 2.32, "band_gap_eV": 0.0, "states_at_fermi_level_per_eV_per_atom": 0.44, "unenhanced_sommerfeld_coefficient_mJ_per_K2_per_mol_of_atoms": 1.03, "density_g_per_cm3": 6.71, "volume_Å3_per_atom": 26.85, "magnetic_order": "none", "dimensions_of_bonding": 3, "is_polar": false, "nearest_neighbours_Å": {"Zn–In": 2.66, "Ba–In": 3.9}, "neighbours": {"Ba": "12 In at 3.90 Å and 2 Ba at 4.39 Å", "Zn": "9 In (3 at 2.66 and 6 at 3.03 Å) [tricapped trigonal prism]", "In1": "2 Zn at 2.66 Å (180° apart) and 8 In at 3.27 Å", "In2": "2 Zn at 3.03 Å, 8 In (2 at 3.22, 4 at 3.27 and 2 at 3.63 Å) and 2 Ba at 3.90 Å"}, "lowest_mixture_of_other_formulas": [{"formula": "BaIn7", "space_group": "P4/mmm", "share_of_atoms": 0.626, "formation_energy_eV_per_atom": -0.326, "structure_is_by_analogy": true}, {"formula": "ZnIn2", "space_group": "Fm-3m", "share_of_atoms": 0.303, "formation_energy_eV_per_atom": -0.011, "structure_is_from": "Alexandria"}, {"formula": "BaZn13", "space_group": "Fm-3c", "share_of_atoms": 0.071, "formation_energy_eV_per_atom": -0.216, "structure_is_from": "the Materials Project"}], "energy_above_that_mixture_meV_per_atom": 115}, "structure": {"cell": {"a": 9.205, "c": 4.39}, "sites": [["Ba", "1a", 0, 0, 0], ["Zn", "2c", "1/3", "2/3", 0], ["In", "3f", 0.5, 0, 0], ["In", "6m", 0.2019, 0.4038, 0.5]], "relaxed_in": "r²SCAN", "before_relaxation": {"source": "a calculated one from the Alexandria database", "space_group": "P6/mmm", "cell": {"a": 9.322, "c": 4.437}, "sites": [["Ba", "1a", 0, 0, 0], ["Zn", "2c", "1/3", "2/3", 0], ["In", "3f", 0.5, 0, 0], ["In", "6m", 0.2016, 0.4032, 0.5]]}}, "notes_on_the_results": {"notes": ["No moments survive from a start with parallel spins."]}, "run_times": {"relaxation_and_ground_state": ["The learned potential PET-MAD, first guess at the structure, which DFT may not use (12 atoms): 20 s on 4 vCPUs (AMD EPYC).", "r²SCAN single point, 4 runs (12 atoms): from 16 s (128 k-points, light settings) to 28 s (128 k-points, spin-polarised, light settings) on 4 vCPUs (Intel Xeon), summing to 89 s.", "r²SCAN relaxation (12 atoms, 144 k-points, 5 steps): 6 s on 16 vCPUs (AMD EPYC).", "r²SCAN single point with band energies (12 atoms, 225 k-points, bands at 88 k-points): 12 s on 16 vCPUs (AMD EPYC).", "Together these used 12 vCPU-minutes."]}}